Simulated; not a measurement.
{"formula": "InSiTe3", "space_group": "P-31m", "property": "spin–orbit splittings at the band edges", "method": {"name": "r²SCAN with spin–orbit coupling", "program": "dft", "known_error": "In our tests on 11 semiconductors with no atom heavier than tellurium, r²SCAN's split-off energies were typically 5% under the measured ones (in Carrier and Wei, arXiv:cond-mat/0403409), while its gaps are usually too narrow, and its spin splittings have had only one test against measurement (Sakano et al., arXiv:1205.3005)."}, "notes": ["The bands, and so the gap, were made self-consistent with spin–orbit coupling, with no atom moved.", "The crystal has an inversion, which with time reversal keeps every level twofold, so no band's spins are split.", "Coordinates of k are in the reciprocal axes of the conventional cell.", "The remaining notes are on the crystal's structure and ground state.", "Without spin–orbit coupling, a narrow gap in r²SCAN+rVV10 of a compound of Sb, Te, Hg or Tl can be too wide as well as too narrow.", "With spin–orbit coupling a gap in r²SCAN+rVV10 is usually too narrow, so it needn't be nearer the real one than the gap without."], "values": {"r²SCAN_gap_without_the_coupling_eV": 0.67, "r²SCAN_gap_with_the_coupling_eV": 0.56, "valence_top_at": "A", "conduction_bottom_at": "near k = (0.63, −0.26, 0.33)", "valence_spin_splitting_meV": 0, "valence_spin_splitting_coefficient_α_eV_Å": 0, "conduction_spin_splitting_meV": 0, "conduction_spin_splitting_coefficient_α_eV_Å": 0}, "structure": {"cell": {"a": 7.077, "c": 7.213}, "sites": [["In", "2c", "1/3", "2/3", 0], ["Si", "2e", 0, 0, 0.1602], ["Te", "6k", 0.3388, 0, 0.2626]], "relaxed_in": "r²SCAN+rVV10", "starting_structure": "a calculated one from the Materials Project"}, "ground_state": {"method": "r²SCAN+rVV10", "program": "dft", "energy_above_hull_meV_per_atom": 0, "magnetic_order": "none"}, "notes_on_the_results": {"notes": ["Without the coupling, neither edge is a threefold level that lies clear of the other bands, so no split-off energy is given."]}, "run_times": {"this_property": ["r²SCAN single point, 2 runs (10 atoms): 6 s (4×4×4 k-mesh) and 7 s (150 k-points) on 4 vCPUs (AMD EPYC).", "r²SCAN single point with band energies (10 atoms, 81 k-points, bands at 66 k-points): 9 s on 16 vCPUs (Intel Xeon).", "r²SCAN single point with band energies, 3 runs (10 atoms, 81 k-points): from 17 s (bands at 21 k-points) to 24 s (bands at 33 k-points) on 4 vCPUs (Intel Xeon), summing to 61 s.", "r²SCAN+SOC single point with band energies (10 atoms, 4×4×4 k-mesh, with a search for the band edges): 3.6 min on 16 vCPUs (Intel Xeon).", "Together these used 65 vCPU-minutes."]}}